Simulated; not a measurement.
{"formula": "BaGd2NiO5", "space_group": "Immm", "property": "lattice thermal conductivity", "of": {"temperature_K": 300}, "method": {"name": "the phonons' Boltzmann equation with three-phonon, four-phonon and isotope scattering but none by spins, and wave-like tunnelling between branches, on forces from r²SCAN+U", "program": "The DFT code, phono3py 4.13 and FourPhonon 1.3, with our own scripts for the force constants", "known_error": "In our test of r²SCAN near 300 K on 7 crystals with such strongly damped phonons, it was typically a factor of 1.4 from the measured value, and mostly too low. None of those was a metal or a magnet, or held hydrogen."}, "notes": ["The conductivity is a mean over directions, for the perfect lattice as it is at 0 K, whether or not that survives to this temperature.", "The force constants were fitted to the forces in 66 randomly displaced supercells, with Born charges found by perturbation theory with PBEsol+U, on the crystal as relaxed in that, with a U of 6.2 eV on Ni.", "The strongest bonds set the cubic forces' share, which says little of a loosely held atom.", "The carriers' medians are weighted by the heat that each mode carries, and that of the free path needn't be the product of the other two. These medians follow whichever modes still carry the heat, so more scattering can raise them.", "Branches are counted from the lowest at each wavevector.", "The phonons' mesh has 1,170 wavevectors, and a listed mode's share of the heat is that of all its equivalent wavevectors together. The modes nearest Γ also stand for the longer waves that the mesh misses, so their shares, and those of the lowest frequencies, depend on the mesh.", "Tunnelling between branches is in the conductivity, and is left out of the shares of the heat and of the medians.", "The heat capacity and the diffusivity too are the vibrations' alone.", "Wavevectors q are in the reciprocal axes of the conventional cell.", "The remaining notes are on the crystal's structure and ground state.", "In our tests on oxides, the gap in r²SCAN with a U missed measured ones by 0.5 eV on average, and was about as often too wide as too narrow.", "r²SCAN+U can choose the wrong magnetic order, or give one to a crystal that really has none."], "caution": "Some of these results are doubtful; see the notes after them.", "values": {"conductivity_W_per_m_K": 2.9, "conductivity_by_axis_W_per_m_K": {"a": 3.6, "b": 2.9, "c": 2.3}, "isotopically_pure_conductivity_W_per_m_K": 2.9, "conductivity_in_100_nm_grains_W_per_m_K": 2.4, "conductivity_by_axis_within_one_100_nm_grain_W_per_m_K": {"a": 3.1, "b": 2.4, "c": 1.8}, "frequency_below_which_heat_is_carried_in_100_nm_grains_cm-1": {"50%": 76, "90%": 291}, "percent_of_heat_by_the_lowest_three_branches_in_100_nm_grains": 50, "lattice_thermal_diffusivity_mm2_per_s": 1.2, "isochoric_heat_capacity_MJ_per_m3_K": 2.49, "heat_carriers": {"median_free_path_nm": 8.1, "median_speed_km_per_s": 2.4, "median_lifetime_ps": 3.3, "percent_of_heat_capacity_that_carries_half_the_heat": 2.0}, "frequency_below_which_heat_is_carried_cm-1": {"50%": 65, "90%": 274}, "percent_of_heat_by_frequency_cm-1": {"0 to 50": 38, "50 to 100": 29, "100 to 150": 12, "150 to 200": 5, "200 to 250": 4, "250 to 300": 5, "300 to 350": 3, "over 350": 5}, "percent_of_heat_by_branch": {"1": 21, "2": 22, "3": 14, "4": 8, "5": 3, "6": 4, "7 to 27": 28}, "modes_that_carry_the_most_heat": [{"branch": 3, "at": "q = (0, 1/9, 0)", "equivalent_wavevectors": 2, "frequency_cm-1": 36, "speed_km_per_s": 5.6, "lifetime_ps": 24, "percent_of_heat": 3.1}, {"branch": 3, "at": "q = (0, 0, 1/5)", "equivalent_wavevectors": 2, "frequency_cm-1": 32, "speed_km_per_s": 5.5, "lifetime_ps": 27, "percent_of_heat": 3.0}, {"branch": 2, "at": "q = (1/13, 0, 0)", "equivalent_wavevectors": 2, "frequency_cm-1": 23, "speed_km_per_s": 3.3, "lifetime_ps": 45, "percent_of_heat": 2.3}, {"branch": 2, "at": "q = (0, 0, 1/5)", "equivalent_wavevectors": 2, "frequency_cm-1": 19, "speed_km_per_s": 3.0, "lifetime_ps": 49, "percent_of_heat": 1.7}, {"branch": 2, "at": "q = (1/13, 1/9, 1/5)", "equivalent_wavevectors": 8, "frequency_cm-1": 36, "speed_km_per_s": 3.1, "lifetime_ps": 12, "percent_of_heat": 1.6}, {"branch": 1, "at": "q = (1/13, 1/9, 0)", "equivalent_wavevectors": 4, "frequency_cm-1": 28, "speed_km_per_s": 3.0, "lifetime_ps": 21, "percent_of_heat": 1.4}, {"branch": 1, "at": "q = (1/13, 0, 0)", "equivalent_wavevectors": 2, "frequency_cm-1": 16, "speed_km_per_s": 2.3, "lifetime_ps": 57, "percent_of_heat": 1.4}, {"branch": 1, "at": "q = (1/13, 1/9, 1/5)", "equivalent_wavevectors": 8, "frequency_cm-1": 31, "speed_km_per_s": 2.7, "lifetime_ps": 14, "percent_of_heat": 1.4}], "heat_capacity_weighted_anharmonic_linewidth_percent_of_frequency": 5.1, "cubic_forces_at_classical_thermal_displacements_percent_of_harmonic": 15, "four_phonon_percent_of_heat_carrying_phonons_scattering": 14, "tunnelling_percent_of_conductivity": 14}, "structure": {"cell": {"a": 3.799, "b": 5.823, "c": 11.474}, "sites": [["Ba", "2a", 0, 0, 0], ["Gd", "4j", 0.5, 0, 0.2969], ["Ni", "2c", 0.5, 0.5, 0], ["O", "2d", 0.5, 0, 0.5], ["O", "8l", 0, 0.2408, 0.3527]], "relaxed_in": "r²SCAN+U (U = 2.4 eV on Ni)", "starting_structure": "a measured one from the Crystallography Open Database"}, "ground_state": {"method": "r²SCAN+U", "program": "dft", "energy_above_hull_meV_per_atom": 0, "magnetic_order": "antiferromagnetic"}, "notes_on_the_results": {"notes": ["The forces are those of the antiferromagnetic state that was calculated, at 0 K. Its spins then have less symmetry than the crystal, so the fit averages the force constants over their domains, and misses the harmonic forces by 0.6%. Heat that the spins carry is left out, and so is their scattering of phonons. That scattering would lower the lattice's part, above all where the spins are disordered. In our test at 300 K, MnF₂, MnO and MnTe, and NiO and Fe₂O₃ with a U, came out at 0.7 to 1.4 times their measured conductivities, but Cr₂O₃ at 3.4 times.", "The conductivity would be 19% higher without four-phonon scattering, and 2% lower in the relaxation-time approximation.", "Our own correction for the longest sound waves, which phono3py's mesh samples poorly, gives 10% of the conductivity.", "The grains' walls are taken to scatter every phonon. The conductivity in grains includes 0.42 W/(m K) of tunnelling, which was calculated again with the walls' scattering added to the modes' widths. The values by axis within one grain include tunnelling.", "Tunnelling isn't calculated again for the mean values without four-phonon scattering and with one isotope of each element, but is held at 0.42 W/(m K).", "By the fitted force constants, the lowest optical mode at Γ is 43 cm⁻¹, moving the atoms mostly along a, with 76% of its kinetic energy on Ba and 18% on Gd; and the lowest mode of the waves that double the cell, at the zone-boundary point q = (0, 0, 1), is 35 cm⁻¹, moving the atoms mostly along a, with 98% of its kinetic energy on Ba. Under 40 cm⁻¹ the fit can be off by tens of cm⁻¹, and can hide a weak instability. A mode can be low because its atoms are heavy, so these shares needn't show which atom is held most loosely.", "At 300 K its phonons are strongly damped. Heat then also shifts their frequencies, which is left out, and can change the value by a third or more.", "A separate calculation of its harmonic spectrum, by frozen waves, found no imaginary mode at its own wavevectors."]}, "run_times": {"this_property": ["Drawing of randomly displaced supercells: 1 s on 4 vCPUs (AMD EPYC).", "r²SCAN+U single point, 37 runs (spin-polarised): from 16 s (54 atoms, 4 k-points) to 74 s (72 atoms, 2×2×2 k-mesh) on 16 vCPUs, summing to 27 min.", "r²SCAN+U single point, 5 runs (90 atoms, spin-polarised): from 4 s (4 k-points) to 5 s (2×2×2 k-mesh) on one H100 GPU, summing to 23 s.", "r²SCAN+U single point, 28 runs (spin-polarised): from 28 s (54 atoms, 4 k-points) to 5.5 min (90 atoms, 6 k-points) on 4 vCPUs, summing to 50 min.", "PBEsol+U single point, 2 runs (18 atoms, spin-polarised): 8 s (36 k-points) and 38 s (200 k-points) on 4 vCPUs (AMD EPYC 9R45).", "PBEsol+U relaxation (18 atoms, 36 k-points, spin-polarised, 6 steps): 41 s on 4 vCPUs (Intel Xeon Platinum 8488C).", "PBEsol+U single point with band energies (18 atoms, 200 k-points, bands at 107 k-points, spin-polarised): 35 s on 16 vCPUs (AMD EPYC).", "PBEsol+U single point with band energies, 2 runs (18 atoms, 200 k-points, spin-polarised): 29 s (bands at 11 k-points) and 2.5 min (bands at 43 k-points) on 4 vCPUs (Intel Xeon).", "PBEsol+U DFPT permittivity and Born charges with their ground state (18 atoms, 72 k-points, 288-point k-mesh for the field's response in a reduced basis, spin-polarised): 6.2 min on 16 vCPUs (AMD EPYC).", "phono3py and FourPhonon, phonon Boltzmann transport with three-phonon scattering and randomly sampled four-phonon processes, after a fit of force constants to given forces (9 atoms, 1,170 three-phonon q-points): 3.2 min on 16 vCPUs (AMD EPYC).", "Together these used 14 vCPU-hours and 23 s of an H100."]}}